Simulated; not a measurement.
{"formula": "KUBr6", "space_group": "Cc", "property": "magnetic ordering temperature, exchange couplings and magnons", "method": {"name": "r²SCAN+rVV10 fit to collinear orders' energies, with a classical Monte Carlo", "program": "The DFT code and UppASD 6.0.2", "known_error": "Our tests had too few crystals with such spins to give its error."}, "notes": ["These values belong to the calculated collinear order, which may well not be the real one, and another order would have others.", "The couplings are from the energies of collinear orders, with the relaxed crystal held. 15 runs were made, in cells of up to 32 atoms. The k-meshes have 9 to 18 points.", "The Curie–Weiss temperature is much rougher than an ordering temperature, and can have the wrong sign where couplings compete.", "With the same couplings, quantum spins S would have mean-field and Curie–Weiss temperatures (S + 1)/S times as large as these classical ones.", "The remaining notes are on the crystal's structure and ground state.", "A partly filled 5f shell has several states in r²SCAN, and a calculation can end in one that is up to 0.1 eV per atom above the lowest, with another gap and another ranking of the magnetic orders.", "The ground state's moments on uranium are the spins alone, without the orbital moments that spin–orbit coupling brings. The real moments on uranium, and their order, may be quite different, or they may vanish.", "r²SCAN puts the filled 5f levels of uranium too high and the empty ones too low, so the real gap may be much wider than r²SCAN's, as it was by 1.5 to 2 eV in our tests of three dioxides.", "With spin–orbit coupling a gap in r²SCAN+rVV10 is usually too narrow, so it needn't be nearer the real one than the gap without.", "r²SCAN+rVV10 can choose the wrong magnetic order, or give one to a crystal that really has none."], "caution": "Some of these results are doubtful; see the notes after them.", "structure": {"cell": {"a": 7.504, "b": 12.882, "c": 12.673, "beta": 103.12}, "sites": [["K", "4a", 0, 0.0931, 0], ["U", "4a", 0.0315, 0.4266, 0.0923], ["Br", "4a", 0.0587, 0.4023, 0.4754], ["Br", "4a", 0.2025, 0.3166, 0.9632], ["Br", "4a", 0.2085, 0.1202, 0.459], ["Br", "4a", 0.3612, 0.4671, 0.2256], ["Br", "4a", 0.3586, 0.0451, 0.2099], ["Br", "4a", 0.4885, 0.2428, 0.706]], "relaxed_in": "r²SCAN+rVV10", "starting_structure": "a guess, made by putting other elements into another crystal's structure, and relaxing or resizing it with learned potentials"}, "values": {"neel_temperature_K": null}, "ground_state": {"method": "r²SCAN+rVV10", "program": "dft", "energy_above_hull_meV_per_atom": 0, "magnetic_order": "antiferromagnetic"}, "notes_on_the_results": {"notes": ["Because of the f moments of U, none of the figures below is given as a value.", "They are fitted to E = −Σ J e·e over pairs of unit vectors, so a positive J favours parallel spins. There are 7 couplings, out to 9.3 Å, which take in those of longer bonds. The fit misses the energies by 0.00 meV per spin, where those energies span 0.90 meV per spin. The spins are U 1.0 μB, by the orders' net moments. Spin–orbit coupling is left out, and the functional describes the f moments of U badly, so what follows may be far from the truth.", "The chief couplings in meV, each with the first atom's number of such neighbours and how their spins lie: U–U −0.02 (2 at 6.61 Å, parallel), −0.11 (4 at 7.45 Å, opposed), −0.11 (2 at 7.50 Å, parallel), −0.18 (2 at 8.01 Å, opposed), −0.06 (2 at 8.86 Å, parallel), −0.02 (2 at 9.26 Å, opposed).", "All of one atom's couplings add up to: U +0.48 meV. In such a sum each counts as positive where it favours this order. In the model, parallel spins lie 0.86 meV per spin above this order, with the structure held.", "Cooled in UppASD, the model ends in a spiral or canted state, 0.07 meV per spin below this order. That gain is 23.5% of the cooled state's energy. In that state the U–U pairs at 7.45 Å that are opposed in this order have a mean cosine of −0.42, and the U–U pairs at 7.50 Å that are parallel in this order have a mean cosine of −0.65.", "In a classical Monte Carlo (UppASD) the cooled state orders at 1.2 K, against 2.4 K in mean field. That state isn't the collinear order that was calculated. The Curie–Weiss temperature is −4.8 K for these classical spins.", "The remaining notes are on the crystal's structure and ground state.", "The crystal's relaxation moved far from the starting structure.", "The crystal's strongest bonds, judged by their lengths, formed layers before its relaxation, and now form a three-dimensional network."]}, "run_times": {"this_property": ["r²SCAN+rVV10 single point, 15 runs (spin-polarised): from 11 s (16 atoms, 18 k-points) to 85 s (32 atoms, 12 k-points) on 16 vCPUs, summing to 6.6 min.", "UppASD, classical Heisenberg Monte Carlo temperature scan with the model's ground state (4 spins and 28 couplings per cell, supercells of some thousands of spins): 19 s on 16 vCPUs (AMD EPYC).", "Together these used 1.8 vCPU-hours."]}}